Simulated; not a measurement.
{"formula": "Na3Pb2PaTe6", "space_group": "C2/m", "property": "Bader charges", "method": {"name": "r²SCAN+rVV10, with Bader's analysis of the density", "program": "our DFT code", "known_error": "In our tests on over 100 crystals, our DFT code's and VASP's mean charges of an element differed by 0.01 e in the median, and by about 0.3 e at most, in perchlorates, where our DFT code's match a calculation with all the electrons."}, "notes": ["A Bader charge is not an oxidation state: in a salt it's usually smaller, and in an alloy it also counts how the atoms share the space.", "Our own script averages the atoms' charges, and gives any maximum of the density on a bond between two like atoms of a non-metal or metalloid to those atoms.", "The values leave out spin–orbit coupling.", "The remaining notes are on the crystal's structure and ground state.", "Few compounds of Pa have been made, so a missing competing phase is likelier than usual.", "Without spin–orbit coupling, the gap in r²SCAN+rVV10 of a compound of Pb, Bi or Po can be far wider than the real one, as it is in PbTe and Bi₂Te₃.", "With spin–orbit coupling a gap in r²SCAN+rVV10 is usually too narrow, so it needn't be nearer the real one than the gap without."], "structure": {"cell": {"a": 7.876, "b": 13.644, "c": 7.757, "beta": 109.88}, "sites": [["Na", "2a", 0, 0, 0], ["Na", "4g", 0, 0.3245, 0], ["Pb", "4h", 0, 0.1648, 0.5], ["Pa", "2d", 0, 0.5, 0.5], ["Te", "4i", 0.2689, 0, 0.7402], ["Te", "8j", 0.2364, 0.3433, 0.74]], "relaxed_in": "r²SCAN+rVV10", "starting_structure": "a calculated one from the Alexandria database"}, "values": {"mean_charges_e": {"Na": 0.85, "Pb": 0.79, "Pa": 1.93, "Te": -1.01}, "mean_basin_volumes_Å3": {"Na": 10.3, "Pb": 27.2, "Pa": 22.4, "Te": 47.4}}, "ground_state": {"method": "r²SCAN+rVV10", "program": "our DFT code", "energy_above_hull_meV_per_atom": 0, "magnetic_order": "none"}, "run_times": {"this_property": ["Our DFT code, r²SCAN+rVV10 single point with Bader charges (12 atoms, 108 k-points): 14 s on 16 vCPUs (AMD EPYC)."]}}